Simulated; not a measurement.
{"formula": "Y2Fe2C3", "space_group": "C2/m", "property": "plasma frequency and Fermi velocity", "method": {"name": "r²SCAN", "program": "The DFT code and BoltzTraP2 26.3.1", "known_error": "In our tests on 28 metals, its plasma frequencies missed the measured ones by 13% in the median and were mostly too high, most of all in the magnets Fe and FeSn, at 1.7 and 2.6 times the measured."}, "notes": ["BoltzTraP2 interpolated the bands from 1240 irreducible k-points. The sums over the Fermi surface are at 300 K, without spin–orbit coupling. The plasma frequency is Drude's, unscreened. All electrons are taken to have one mean free path λ, which isn't calculated. Correlations that make electrons heavier are left out.", "These are the figures of the magnetic order that is given, and can change much with that order.", "The remaining notes are on the crystal's structure and ground state.", "r²SCAN puts the magnetic metals Cr, Fe and Co too low in energy beside many of their compounds, so one that has been made can seem unstable, most of all where that element is among its competing phases."], "caution": "The crystal's structure or ground state is in some doubt; see the notes after the results.", "values": {"plasma_frequency_eV": 2.27, "rms_fermi_velocity_1e5_m_per_s": 2.32, "resistivity_times_mean_free_path_1e-16_ohm_m2": 24.0, "lowest_plasma_frequency_eV": 1.5, "highest_plasma_frequency_eV": 2.84, "resistivity_times_mean_free_path_along_best_axis_1e-16_ohm_m2": 15.6, "resistivity_times_mean_free_path_along_worst_axis_1e-16_ohm_m2": 47.8}, "structure": {"cell": {"a": 10.06, "b": 3.4, "c": 6.106, "beta": 123.85}, "sites": [["Y", "4i", 0.4301, 0, 0.6682], ["Fe", "4i", 0.2017, 0, 0.0842], ["C", "2a", 0, 0, 0], ["C", "4i", 0.1947, 0, 0.7525]], "relaxed_in": "r²SCAN", "starting_structure": "a calculated one from the Open Quantum Materials Database"}, "ground_state": {"method": "r²SCAN", "program": "dft", "energy_above_hull_meV_per_atom": 117, "magnetic_order": "antiferromagnetic"}, "notes_on_the_results": {"notes": ["The plasma frequency is 2.84 eV along b, 2.26 at 16° from the normal to the bc plane and 1.50 at 16° from c, with a root mean square of 2.27. On their own k-mesh, these sums have 0.45 states per eV and atom at the Fermi level.", "The resistivity times λ is 15.6 × 10⁻¹⁶ Ω m² along b, 25.1 at 17° from the normal to the bc plane and 47.8 at 17° from c, with a harmonic mean of 24.0.", "The remaining notes are on the crystal's structure and ground state.", "DFT often gives a metal weak moments that the real one lacks, so this one's may not be real."]}, "run_times": {"this_property": ["r²SCAN single point with band energies, 10 runs (28 atoms, 320 k-points, spin-polarised): from 1.8 min (bands at 220 k-points) to 6.1 min (bands at 320 k-points) on 16 vCPUs (Intel Xeon), summing to 33 min.", "BoltzTraP2, band interpolation and Boltzmann transport, 4 runs (28 atoms): from 4 s (16 bands, 69 irreducible k-points) to 17 s (18 bands, 1,240 irreducible k-points) on 4 vCPUs (AMD EPYC), summing to 32 s.", "Together these used 8.9 vCPU-hours."]}}